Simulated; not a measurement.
{"formula": "Mg4ScS5", "space_group": "I4/mmm", "property": "electric field gradients and quadrupole couplings", "method": {"name": "r²SCAN", "program": "dft", "known_error": "In our tests on 74 crystals, 83 quadrupole couplings of various elements lay typically 10% from the measured ones, and within 25% four times in five, though small ones can be far off."}, "notes": ["The gradients are for atoms at rest. Vzz is the tensor's principal value of largest size. A coupling is the size of eQVzz/h, for the isotope's tabulated quadrupole moment Q (Stone, IAEA, INDC(NDS)-0833, 2021). A site's number counts its element's sites in the structure's order."], "structure": {"cell": {"a": 3.668, "c": 26.256}, "sites": [["Mg", "4e", 0, 0, 0.2006], ["Mg", "4e", 0, 0, 0.3993], ["Sc", "2a", 0, 0, 0], ["S", "2b", 0, 0, 0.5], ["S", "4e", 0, 0, 0.1013], ["S", "4e", 0, 0, 0.2998]], "relaxed_in": "r²SCAN", "starting_structure": "a calculated one from the Alexandria database"}, "values": {"sites": {"Mg1": {"Vzz_1e21_V_per_m2": 0.13, "asymmetry": 0.0, "isotope": "25Mg", "quadrupole_coupling_size_MHz": 0.631, "highest_NQR_line_MHz": 0.189}, "Mg2": {"Vzz_1e21_V_per_m2": 0.26, "asymmetry": 0.0, "isotope": "25Mg", "quadrupole_coupling_size_MHz": 1.24, "highest_NQR_line_MHz": 0.372}, "Sc": {"Vzz_1e21_V_per_m2": 1.4, "asymmetry": 0.0, "Vzz_axis": "along c (towards a neighbouring S)", "isotope": "45Sc", "quadrupole_coupling_size_MHz": 7.46, "highest_NQR_line_MHz": 1.6}, "S1": {"Vzz_1e21_V_per_m2": 2.29, "asymmetry": 0.0, "isotope": "33S", "quadrupole_coupling_size_MHz": 3.85, "highest_NQR_line_MHz": 1.92}, "S2": {"Vzz_1e21_V_per_m2": -0.39, "asymmetry": 0.0, "isotope": "33S", "quadrupole_coupling_size_MHz": 0.659, "highest_NQR_line_MHz": 0.329}, "S3": {"Vzz_1e21_V_per_m2": 0.16, "asymmetry": 0.0, "isotope": "33S", "quadrupole_coupling_size_MHz": 0.273, "highest_NQR_line_MHz": 0.137}}}, "ground_state": {"method": "r²SCAN", "program": "dft", "energy_above_hull_meV_per_atom": 41, "magnetic_order": "none"}, "notes_on_the_results": {"notes": ["At Mg1, Mg2, S1, S2 and S3, a coarser mesh of k-points may change the gradient by up to a quarter, or by 0.04 × 10²¹ V/m² where it is small."]}, "run_times": {"this_property": ["r²SCAN single point with electric field gradients, 2 runs (10 atoms): 9 s (2,304 k-points) and 10 s (1,152 k-points) on 16 vCPUs (AMD EPYC)."]}}